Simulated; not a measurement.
{"material": "amorphous Si₂₀In₁₃Te₆₇", "nominal_atomic_percent": {"In": 13.0, "Si": 20.0, "Te": 67.0}, "how_its_cells_were_made": "A learned potential (a NEP) cooled 6 melts of about 100 atoms (starting temperature 1200 K) at 0.7 K/ps, under 0.3 GPa, and another, PET-MAD, annealed them. VASP, in r²SCAN+rVV10 without spin, then relaxed each glass's atoms and volume at 0 K. The melts were cooled under a load, which was chosen to bring six trial glasses near their measured densities. So fast a quench leaves more disorder than a real glass has, and the composition may really crystallise or unmix.", "cell": "Number 6 of 6. One cell's values scatter about the glass's.", "atoms_in_the_cell": {"In": 14, "Si": 20, "Te": 68}, "structure": {"method": "A learned potential's quench, last relaxed in r²SCAN+rVV10 by our DFT code.", "cubic_cell_side_angstrom": 15.42, "positions_angstrom": {"In": [[9.16, 9.25, 1.64], [1.36, 12.79, 0.03], [2.79, 1.18, 8.16], [11.04, 5.46, 0.62], [9.89, 0.07, 3.57], [0.57, 5.05, 12.85], [13.46, 8.81, 1.84], [14.6, 0.19, 6.93], [5.32, 8.72, 15.06], [5.76, 9.37, 7.55], [7.37, 14.12, 12.44], [8.41, 5.99, 9.09], [9.74, 9.57, 9.71], [7.23, 2.63, 8.31]], "Si": [[4.4, 12.26, 5.87], [8.18, 3.63, 2.57], [9.36, 7.58, 13.08], [14.4, 7.19, 6.96], [13.07, 2.51, 14.15], [1.92, 8.5, 0.75], [4.16, 12.17, 13.34], [13.53, 3.65, 6.45], [7.14, 12.55, 3.51], [5.08, 2.79, 4.78], [2.26, 9.33, 6.98], [11.97, 13.17, 9.24], [8.34, 12.71, 5.51], [11.63, 12.02, 3.26], [2.06, 8.58, 13.74], [15.38, 3.82, 7.88], [2.58, 13.07, 7.2], [13.74, 14.3, 13.05], [5.91, 2.05, 12.0], [11.49, 14.82, 12.55]], "Te": [[11.52, 0.07, 10.13], [14.99, 0.86, 13.97], [6.52, 12.26, 7.35], [10.83, 1.32, 14.01], [5.69, 12.19, 11.33], [10.52, 11.64, 0.84], [6.87, 10.09, 3.03], [2.37, 4.47, 10.66], [9.85, 12.98, 12.96], [12.92, 13.42, 6.95], [5.5, 11.48, 15.34], [0.0, 6.96, 1.39], [13.88, 12.87, 15.15], [11.04, 7.45, 2.73], [2.6, 2.78, 4.32], [2.46, 4.74, 14.86], [3.98, 7.44, 1.75], [9.42, 4.11, 7.14], [13.4, 4.11, 12.27], [1.98, 10.94, 12.84], [7.88, 7.43, 15.24], [1.0, 7.66, 5.54], [13.22, 11.61, 10.79], [5.82, 4.88, 9.6], [8.31, 8.28, 7.44], [8.71, 3.83, 0.13], [0.9, 14.68, 2.21], [9.88, 5.72, 11.43], [13.99, 1.9, 4.76], [13.13, 3.61, 1.01], [12.63, 10.17, 14.79], [3.37, 1.96, 11.23], [8.33, 13.87, 1.72], [10.24, 2.85, 3.74], [6.38, 0.77, 14.1], [0.75, 11.33, 7.27], [0.91, 3.08, 1.0], [12.39, 14.38, 3.19], [13.82, 10.91, 3.6], [3.31, 14.08, 9.35], [9.02, 14.99, 6.17], [8.24, 9.54, 12.07], [15.05, 5.98, 9.12], [9.67, 12.21, 8.91], [6.19, 2.05, 2.63], [5.48, 1.15, 6.69], [3.56, 8.68, 9.07], [12.95, 5.83, 5.38], [6.04, 5.02, 5.62], [15.14, 13.54, 11.12], [15.15, 1.73, 9.26], [4.07, 9.79, 5.18], [10.28, 11.07, 5.19], [2.41, 3.9, 7.09], [11.82, 7.75, 9.62], [11.74, 7.3, 13.93], [4.83, 13.57, 3.77], [2.83, 1.11, 1.65], [7.82, 1.1, 10.6], [4.12, 7.48, 12.87], [13.22, 9.27, 7.63], [1.8, 10.73, 1.87], [7.3, 5.88, 3.34], [1.79, 15.04, 5.81], [0.01, 7.81, 12.54], [3.03, 14.37, 13.83], [6.37, 4.48, 12.32], [11.78, 3.09, 8.27]]}}, "density": {"method": "The volume that VASP's r²SCAN+rVV10 gave after the learned potential's quench.", "known_error": "It was about 4% under the measured density in 32 chalcogenide glasses and films.", "g_per_cm3": 4.91}, "thermal_conductivity": {"method": "Calculated by the harmonic theory of Allen and Feldman, in r²SCAN+rVV10 without spin, by our plane-wave PAW DFT code. That relaxed the cell's atoms again at its volume, to 0.003 eV/Å, and found its force constants by perturbation theory, at 300 eV and Γ. They were interpolated to 4×4×4 wavevectors. The long-ranged forces of the Born charges are left out in this cell, where the filled and empty levels at that k-point, which may be a defect's, lie within 0.5 eV, and the levels there are smeared by 0.05 eV. A mode's diffusivity sums its couplings to the others by the heat flux, and we gave that sum's delta function a Gaussian's standard deviation of 0.31 meV, which is four spacings of the lower half of the modes. The modes have Bose–Einstein statistics, and the structure is frozen at every temperature. Anharmonicity, the long free paths of sound waves, any electrons' heat and a film's interfaces are left out.", "known_error": "It usually reads low, and it failed its check on changes. For about 35 chalcogenide glasses and films at room temperature, it gave a median of about 0.75 of the measured value, and 0.6 to 1.15 for eight in ten. Most bulk selenides read about 0.7, as did Ge₂Sb₂Te₅, the best-measured film, while one laboratory's films and two Te-rich glasses mostly read high. It followed the changes among bulk Ge–Ga–Se glasses, but among like tellurides it did worse than assuming none. Other temperatures are unchecked, and many such glasses soften or crystallise below 600 K.", "at_300_k_w_per_m_k": 0.115, "along_x_y_and_z_at_300_k_w_per_m_k": [0.131, 0.124, 0.0888], "by_temperature_w_per_m_k": {"100 K": 0.108, "150 K": 0.112, "200 K": 0.113, "250 K": 0.114, "300 K": 0.115, "400 K": 0.115, "500 K": 0.115, "600 K": 0.115}}, "run_times": ["r²SCAN+rVV10 relaxation, perturbation theory and Allen–Feldman sums in our DFT code (102 atoms): 2,957 s on 16 vCPUs (AMD EPYC)."]}